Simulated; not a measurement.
{"material": "amorphous SiO₂/largely crystalline HfO₂ with an oxide layer of 75% Ti and 25% V", "family": "dipole layers between amorphous silica and largely crystalline hafnia", "design": {"dopant": "V", "codopant": "Ti", "share": 75}, "added_cations_1e14_per_cm2": {"Ti": 5.44, "V": 1.81}, "method": "Learned potentials made this structure. NEP89 quenched the two films, and PET-MAD relaxed them, and then, with every mass set to 25 u, melted the middle of the stack at 5000 K, held it at 3200 K for 4.5 ps, cooled it to 1400 K in 9 ps and then to 100 K, and relaxed it. r²SCAN at 500 eV (PAW, Γ point, dipole correction) then relaxed it for up to 12 steps, towards 0.12 eV/Å. Atoms tagged 0 stayed where the potentials put them, and those tagged 2 moved as one body. The undoped stacks' and crystalline oxides' values were calculated beforehand in the DFT code, with the same PAW files. A threshold shift is the vacuum step of a blank, which is the same stack with a layer of HfO₂, less this stack's.", "check_against_measurements": "This method missed its check: for six elements, differences between mean shifts were 0.32 V off, where 0.25 was allowed and predicting no change gives 0.44. That supports a large change's direction, and not its size. The other quantities are unchecked. Measured with Ti alone, in other stacks: about +0.25 V for 1 nm of its oxide (Maeng et al., Applied Physics Letters 96, 082905, 2010). No measured shift was compared for V.", "limits": "There is no silicon channel, gate metal or fixed charge, and the layer was put at the interface by hand. The potentials have no explicit long-range electrostatics. PET-MAD's energies favour large dipoles more than r²SCAN's do, so it probably exaggerates differences between layers. The slab's free faces can set its gap. The melt's height is fixed by an assumed volume for each oxide, which the added thickness mostly repeats.", "note": "This is one small glass. Its step scatters from glass to glass by 0.6 to 1.2 V, depending on the layer, so only the mean of many is a prediction. A state's shares are as the DFT code divides it among the atoms, and another division would give other shares.", "zero_of_the_shifts": "The blank only adds HfO₂ to HfO₂, which should shift nothing, yet its vacuum step lies 0.26 ± 0.05 V from that of the stack with no layer, for an unknown cause. So the zero of these shifts is unsure by about that much, and those from the blank were mostly more negative than the measured ones. This layer's mean shift is negative from the blank and positive from the stack with no layer, so the calculation doesn't show which way it moves a threshold.", "threshold_shift_of_all_cells_V": {"mean": -0.18, "standard_error": 0.066, "cells": 126, "mean_from_the_stack_with_no_layer": 0.095}, "r2SCAN": {"vacuum_step_hafnia_less_silica_eV": -2.569, "slab_gap_eV": 2.078, "highest_filled_state_shares": {"O": 0.96, "Si": 0.04, "Hf": 0.0, "Ti": 0.0, "V": 0.0}, "lowest_empty_state_shares": {"O": 0.27, "Si": 0.01, "Hf": 0.02, "Ti": 0.1, "V": 0.61}, "threshold_shift_V": 1.424, "largest_force_left_eV_per_angstrom": 0.095, "dopants": {"Ti": {"effective_coordination_number": 4.12, "oxygen_bond_angstrom": 1.849, "share_of_its_oxygens_on_Si": 0.36, "share_of_its_oxygens_on_Hf": 0.41}, "V": {"effective_coordination_number": 3.91, "oxygen_bond_angstrom": 1.707, "share_of_its_oxygens_on_Si": 0.12, "share_of_its_oxygens_on_Hf": 0.62}}, "Si_O_Si_bridges": 44, "oxygens_on_one_Si": 9, "O_O_bonds": 0}, "structure_from_the_learned_potentials": {"cell_angstrom": [10.5, 10.5, 29.0], "elements": "O O O O O O O O O Si O O Si Si O Si Si Si O O O O O O O Si O O O O O Si O O O O O O O O O O Si Si Si O Si O O O Si O O O Si Si O O Si Si Si O Si O Si Si O O Si O Si Si O Hf O O Hf Hf Hf O O Hf Hf O O O O Hf O O O O Hf Hf Hf Hf Hf O O O O Hf Hf O O O Hf O Hf O O O Hf Hf O O Hf O O Hf O Hf O O O Hf Hf O O O O O O Hf O O O O O O O O O O Ti O O O O V Ti O O O Ti O O O Ti O Ti O O O O V Ti O O", "tags": "0110111011010100010100100010011100100001110011011111110100010000010011112111221212211112112211111122211222221222112122222212122111112212221211111111111111111111111111111", "positions_angstrom": [[2.528, 2.356, 7.755], [4.417, 9.854, 12.29], [9.282, 10.294, 10.794], [9.384, 2.866, 5.482], [10.237, 4.792, 14.272], [10.058, 5.974, 11.952], [8.96, 9.592, 13.413], [5.701, 1.542, 8.14], [4.16, 1.841, 10.197], [2.344, 8.58, 9.616], [9.777, 0.232, 5.752], [8.898, 7.825, 10.203], [1.121, 2.605, 8.529], [8.462, 0.028, 12.151], [4.651, 5.591, 5.213], [5.046, 5.304, 8.367], [5.757, 1.38, 6.528], [9.708, 9.156, 9.718], [10.267, 6.33, 7.568], [7.25, 2.615, 19.428], [6.161, 8.542, 7.87], [0.676, 4.146, 8.373], [1.56, 2.108, 14.488], [8.3, 8.687, 6.201], [2.06, 7.514, 8.353], [2.782, 2.344, 6.137], [2.532, 1.535, 12.241], [6.246, 7.569, 5.427], [6.214, 5.723, 7.335], [7.473, 6.329, 11.79], [2.466, 10.194, 10.6], [8.85, 6.38, 10.918], [2.756, 3.814, 5.449], [6.211, 10.37, 6.053], [6.744, 2.409, 10.682], [10.495, 1.789, 7.688], [9.468, 9.701, 8.207], [2.093, 6.323, 6.044], [4.251, 1.66, 5.914], [3.815, 9.041, 8.952], [1.447, 2.058, 9.991], [5.914, 8.54, 10.487], [6.706, 8.83, 6.373], [8.045, 3.649, 6.069], [1.976, 2.783, 13.08], [3.23, 3.802, 13.249], [3.29, 5.213, 6.031], [6.11, 8.043, 13.132], [0.718, 3.512, 12.335], [4.838, 6.612, 9.262], [2.719, 1.281, 10.661], [5.43, 3.998, 9.224], [6.902, 10.275, 12.026], [5.509, 5.556, 13.553], [1.117, 7.121, 7.082], [7.414, 2.729, 12.164], [1.428, 1.684, 5.488], [7.371, 4.934, 5.241], [9.78, 4.975, 8.334], [9.984, 4.514, 12.69], [6.162, 5.963, 5.73], [6.855, 2.518, 6.092], [9.676, 9.382, 6.636], [8.59, 4.231, 7.509], [10.389, 1.69, 6.056], [5.173, 8.197, 9.103], [3.717, 4.89, 7.561], [0.492, 8.458, 6.391], [5.807, 9.126, 11.971], [9.031, 5.286, 9.73], [5.535, 2.415, 9.545], [6.745, 6.567, 13.232], [3.612, 9.127, 23.787], [3.603, 4.29, 17.615], [1.147, 3.731, 16.583], [5.152, 5.525, 18.077], [1.863, 2.727, 23.357], [1.864, 7.976, 23.355], [0.368, 4.327, 18.506], [7.115, 6.686, 23.724], [2.739, 7.826, 11.09], [3.612, 5.312, 22.257], [5.364, 7.975, 23.356], [3.562, 0.628, 20.04], [2.419, 6.135, 15.516], [2.037, 5.722, 18.118], [4.489, 8.125, 16.943], [0.117, 0.062, 22.256], [9.189, 2.02, 15.048], [2.171, 8.996, 16.678], [0.111, 3.877, 23.781], [5.362, 9.442, 21.968], [1.752, 1.555, 19.67], [5.456, 1.399, 19.589], [5.391, 6.757, 19.667], [0.323, 9.526, 17.945], [6.865, 4.289, 18.308], [7.114, 0.22, 20.065], [0.114, 6.688, 23.723], [3.615, 1.437, 23.73], [1.864, 4.191, 21.965], [7.178, 9.573, 18.006], [0.487, 1.792, 16.049], [8.866, 9.446, 21.964], [1.866, 1.464, 21.775], [8.867, 6.717, 21.769], [8.863, 2.725, 23.35], [0.114, 9.129, 23.781], [8.947, 1.485, 19.622], [7.111, 3.875, 23.776], [5.36, 1.463, 21.769], [7.115, 1.436, 23.72], [8.732, 6.564, 19.468], [2.063, 6.912, 19.709], [5.363, 6.714, 21.772], [9.415, 2.334, 17.547], [5.362, 2.726, 23.35], [8.863, 4.194, 21.962], [8.869, 1.466, 21.768], [0.113, 5.311, 22.255], [1.866, 6.713, 21.772], [7.114, 0.059, 22.254], [0.174, 0.214, 20.096], [3.614, 3.878, 23.783], [1.841, 8.842, 19.069], [7.112, 5.311, 22.255], [3.614, 0.06, 22.261], [0.266, 5.781, 20.068], [4.99, 3.018, 18.472], [7.151, 0.837, 16.687], [3.985, 8.154, 19.57], [0.048, 2.78, 19.841], [1.866, 9.44, 21.963], [8.865, 7.978, 23.352], [10.08, 5.788, 16.862], [3.613, 6.686, 23.727], [0.114, 1.436, 23.727], [5.361, 4.192, 21.961], [7.032, 7.992, 19.322], [7.114, 9.127, 23.78], [6.95, 5.465, 20.144], [3.624, 5.674, 20.208], [8.97, 10.403, 18.311], [8.9, 4.618, 18.861], [0.767, 5.348, 15.625], [1.36, 0.916, 17.746], [10.463, 10.224, 15.875], [5.205, 10.361, 18.202], [2.321, 3.284, 18.871], [10.327, 9.199, 14.415], [2.783, 9.098, 12.342], [10.262, 7.629, 15.041], [6.2, 2.911, 13.251], [7.203, 3.605, 16.423], [8.483, 6.898, 16.117], [4.298, 3.849, 15.796], [7.72, 6.448, 14.537], [3.271, 8.286, 13.976], [3.137, 7.809, 15.649], [8.492, 3.968, 12.313], [3.629, 9.224, 18.11], [8.505, 1.576, 12.517], [7.899, 8.562, 16.46], [0.734, 8.82, 9.849], [9.876, 7.877, 18.54], [8.105, 2.163, 16.336], [4.857, 3.957, 14.047], [7.628, 6.176, 17.55], [1.09, 9.467, 13.372]]}, "structure_after_r2SCAN": {"cell_angstrom": [10.5, 10.5, 29.0], "elements": "O O O O O O O O O Si O O Si Si O Si Si Si O O O O O O O Si O O O O O Si O O O O O O O O O O Si Si Si O Si O O O Si O O O Si Si O O Si Si Si O Si O Si Si O O Si O Si Si O Hf O O Hf Hf Hf O O Hf Hf O O O O Hf O O O O Hf Hf Hf Hf Hf O O O O Hf Hf O O O Hf O Hf O O O Hf Hf O O Hf O O Hf O Hf O O O Hf Hf O O O O O O Hf O O O O O O O O O O Ti O O O O V Ti O O O Ti O O O Ti O Ti O O O O V Ti O O", "tags": "0110111011010100010100100010011100100001110011011111110100010000010011112111221212211112112211111122211222221222112122222212122111112212221211111111111111111111111111111", "positions_angstrom": [[2.528, 2.356, 7.755], [4.508, 9.986, 12.219], [9.405, 10.398, 10.757], [9.384, 2.866, 5.482], [10.344, 4.946, 14.18], [10.13, 6.087, 11.875], [9.014, 9.735, 13.365], [5.701, 1.542, 8.14], [4.206, 1.893, 10.195], [2.371, 8.581, 9.594], [9.777, 0.232, 5.752], [8.918, 7.914, 10.21], [1.121, 2.605, 8.529], [8.53, 0.14, 12.07], [4.651, 5.591, 5.213], [5.046, 5.304, 8.367], [5.757, 1.38, 6.528], [9.758, 9.211, 9.71], [10.267, 6.33, 7.568], [7.345, 2.917, 19.258], [6.161, 8.542, 7.87], [0.676, 4.146, 8.373], [1.722, 2.328, 14.422], [8.3, 8.687, 6.201], [2.06, 7.514, 8.353], [2.782, 2.344, 6.137], [2.591, 1.612, 12.211], [6.246, 7.569, 5.427], [6.214, 5.723, 7.335], [7.52, 6.394, 11.768], [2.525, 10.26, 10.554], [8.882, 6.454, 10.878], [2.756, 3.814, 5.449], [6.211, 10.37, 6.053], [6.813, 2.465, 10.636], [10.495, 1.789, 7.688], [9.468, 9.701, 8.207], [2.093, 6.323, 6.044], [4.251, 1.66, 5.914], [3.826, 9.045, 8.922], [1.457, 2.092, 9.996], [5.918, 8.533, 10.47], [6.706, 8.83, 6.373], [8.045, 3.649, 6.069], [2.094, 2.933, 12.973], [3.349, 3.954, 13.068], [3.29, 5.213, 6.031], [6.223, 8.205, 13.108], [0.816, 3.638, 12.247], [4.825, 6.611, 9.265], [2.761, 1.345, 10.629], [5.456, 4.016, 9.222], [6.991, 10.358, 11.852], [5.572, 5.737, 13.542], [1.117, 7.121, 7.082], [7.495, 2.838, 12.093], [1.428, 1.684, 5.488], [7.371, 4.934, 5.241], [9.78, 4.975, 8.334], [10.078, 4.626, 12.603], [6.162, 5.963, 5.73], [6.855, 2.518, 6.092], [9.676, 9.382, 6.636], [8.59, 4.231, 7.509], [10.389, 1.69, 6.056], [5.176, 8.189, 9.09], [3.717, 4.89, 7.561], [0.492, 8.458, 6.391], [5.88, 9.226, 11.903], [9.029, 5.336, 9.715], [5.578, 2.439, 9.525], [6.82, 6.714, 13.196], [3.715, 9.474, 23.621], [3.691, 4.576, 17.455], [1.261, 4.001, 16.468], [5.239, 5.827, 17.893], [1.966, 3.074, 23.19], [1.967, 8.323, 23.188], [0.466, 4.647, 18.371], [7.218, 7.033, 23.557], [2.785, 7.903, 11.098], [3.716, 5.659, 22.09], [5.467, 8.322, 23.189], [3.663, 0.944, 19.886], [2.564, 6.329, 15.408], [2.149, 6.04, 17.966], [4.602, 8.398, 16.886], [0.22, 0.409, 22.09], [9.316, 2.306, 14.899], [2.277, 9.239, 16.578], [0.214, 4.224, 23.614], [5.465, 9.789, 21.801], [1.85, 1.871, 19.508], [5.558, 1.706, 19.423], [5.491, 7.082, 19.468], [0.418, 9.809, 17.808], [6.956, 4.592, 18.144], [7.218, 0.542, 19.913], [0.217, 7.035, 23.557], [3.718, 1.784, 23.563], [1.967, 4.538, 21.799], [7.286, 9.874, 17.802], [0.593, 2.064, 15.929], [8.969, 9.793, 21.797], [1.969, 1.811, 21.609], [8.97, 7.064, 21.603], [8.966, 3.072, 23.183], [0.217, 9.476, 23.614], [9.034, 1.792, 19.448], [7.214, 4.222, 23.61], [5.463, 1.81, 21.603], [7.218, 1.783, 23.554], [8.824, 6.868, 19.302], [2.18, 7.219, 19.553], [5.466, 7.061, 21.605], [9.494, 2.609, 17.394], [5.465, 3.072, 23.184], [8.966, 4.541, 21.796], [8.972, 1.813, 21.601], [0.216, 5.658, 22.088], [1.969, 7.06, 21.605], [7.217, 0.406, 22.088], [0.267, 0.526, 19.94], [3.717, 4.225, 23.616], [1.926, 9.146, 18.954], [7.216, 5.658, 22.088], [3.717, 0.407, 22.094], [0.368, 6.111, 19.911], [5.084, 3.331, 18.334], [7.255, 1.146, 16.528], [4.075, 8.486, 19.479], [0.143, 3.078, 19.679], [1.969, 9.787, 21.797], [8.968, 8.325, 23.185], [10.176, 6.012, 16.74], [3.716, 7.033, 23.56], [0.217, 1.783, 23.56], [5.464, 4.539, 21.794], [7.135, 8.311, 19.14], [7.217, 9.474, 23.614], [7.026, 5.792, 19.977], [3.742, 5.988, 20.043], [9.066, 10.687, 18.158], [8.991, 4.912, 18.748], [0.874, 5.599, 15.489], [1.477, 1.195, 17.602], [10.567, 10.486, 15.743], [5.313, 10.66, 18.052], [2.417, 3.604, 18.744], [10.416, 9.407, 14.329], [2.862, 9.248, 12.268], [10.405, 7.826, 14.946], [6.306, 3.067, 13.197], [7.324, 3.925, 16.265], [8.612, 7.159, 16.005], [4.376, 4.002, 15.675], [7.843, 6.614, 14.466], [3.377, 8.529, 13.956], [3.248, 8.019, 15.596], [8.599, 4.057, 12.23], [3.722, 9.535, 18.003], [8.557, 1.673, 12.477], [8.006, 8.835, 16.287], [0.782, 8.87, 9.842], [9.958, 8.152, 18.318], [8.21, 2.469, 16.165], [4.939, 4.108, 13.94], [7.726, 6.474, 17.435], [1.159, 9.67, 13.276]]}, "run_times": ["melt and quench of 2 cells with the learned potential PET-MAD, 64 runs (169 atoms): 1,965 to 6,290 s each on 4 vCPUs (AMD EPYC, Intel Xeon).", "r²SCAN relaxation, 128 runs (169 atoms): 113 to 1,026 s each on 16 vCPUs (AMD EPYC, Intel Xeon).", "HSE06 single point, 4 runs (169 atoms): 698 to 1,092 s each on 16 vCPUs (AMD EPYC, Intel Xeon)."]}